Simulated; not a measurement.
{"material": "amorphous Al₀.₅Si₀.₅O₁.₂₇N₀.₃₂ on InAlAs₂", "family": "amorphous insulators on silicon, germanium and other cubic channels", "design": {"channel": "InAlAs2", "host": "Al", "guest": "Si", "share": 0.5, "nitrogen": 0.2}, "what": "one cell of amorphous Al₀.₅Si₀.₅O₁.₂₇N₀.₃₂", "formula": "Al24N16O60Si24", "method": "Quenched from the melt with the learned potential PET-MAD, which also gave the vibrations, and relaxed with its cell in r²SCAN (our DFT code). The gap with vibrations is from one snapshot, so its difference from the gap at rest is noisy. A gap is at Γ. It passes over one filled level for every 20 anions, and up to as many empty ones that are spread over fewer than ten atoms. The optical permittivity is from r²SCAN in VASP.", "check_against_measurements": {"summary": "This method failed its check, against internal photoemission from one group on 12 channels and photoemission from seven groups on silicon. Between channels, a change in the insulator's conduction edge over the channel's valence edge was 0.68 eV off (root mean square), where 0.5 was allowed and predicting no change gives 0.70. A change of insulator was 0.69 eV off for electrons, against 0.64, and 0.87 for holes, against 0.92. Without silica, both were about twice as far off as predicting no change. Against internal photoemission, the conduction edges of insulators other than silica lay 0.5 eV too low on silicon, on average, and 0.5 eV too high on germanium. Barriers for holes were 0.7 eV too high on average, and Al₂O₃'s and HfO₂'s on silicon 0.9 to 2.3 eV too high. Nine of the alloy channels weren't compared, SiGe among them. The channel's gap, which the barrier for electrons subtracts, is unchecked, as are the density, the permittivity and the bonds.", "properties": {}}, "caveats": ["By our own rule, a cell is partly crystallised if its cations' strongest Bragg peak is over half a perfect crystal's. Glassy ones have 0.15 to 0.4 of it, and some lie between.", "The hybrid's gaps of these glasses can miss those of real films by about 2 eV either way. Silica's is 9.9 eV against a measured 8.9 (Afanas'ev and Stesmans, 2000)."], "quench_ps": 13.8, "partly_crystallised": false, "density_g_cm3": 2.429, "optical_permittivity_zz": 2.488, "gap_ev": {"r2scan": 4.006, "hse06": 4.968, "dielectric_dependent_pbe0": 7.115, "dielectric_dependent_pbe0_with_vibrations": 6.498}, "cations": {"Al": {"anions_around": 4.417, "median_bond_angstrom": 1.828}, "Si": {"anions_around": 4.0, "median_bond_angstrom": 1.659}}, "largest_force_left_ev_angstrom": 0.036, "structure_from_learned_potential": {"lattice_angstrom": [[11.986, 0.0, 0.0], [0.0, 11.986, 0.0], [0.0, 0.0, 11.986]], "sites_fractional": [["O", 0.6457, 0.4535, 0.8277], ["O", 0.9177, 0.7559, 0.7327], ["N", 0.5717, 0.7855, 0.0145], ["O", 0.1896, 0.7824, 0.2418], ["N", 0.027, 0.4936, 0.575], ["O", 0.5415, 0.2224, 0.8811], ["O", 0.2552, 0.4687, 0.5299], ["Si", 0.1459, 0.4216, 0.5945], ["N", 0.8145, 0.9335, 0.2151], ["O", 0.8286, 0.3607, 0.6761], ["O", 0.3999, 0.3733, 0.7608], ["N", 0.7091, 0.8467, 0.3658], ["N", 0.1498, 0.1789, 0.0478], ["N", 0.4536, 0.423, 0.2247], ["Al", 0.252, 0.8886, 0.9083], ["O", 0.5929, 0.2942, 0.3198], ["Si", 0.5251, 0.6497, 0.0246], ["Al", 0.9963, 0.1918, 0.029], ["Si", 0.2158, 0.138, 0.928], ["Si", 0.0148, 0.5719, 0.4587], ["O", 0.0195, 0.1579, 0.6887], ["Si", 0.2753, 0.3209, 0.7703], ["Si", 0.1409, 0.8749, 0.1547], ["Al", 0.5356, 0.3587, 0.7998], ["Si", 0.588, 0.1511, 0.7682], ["Si", 0.5284, 0.3097, 0.1945], ["Al", 0.9358, 0.2994, 0.2385], ["O", 0.4947, 0.2025, 0.1265], ["O", 0.9455, 0.9582, 0.7681], ["Al", 0.9558, 0.4656, 0.0384], ["Al", 0.1115, 0.5054, 0.1922], ["Al", 0.8882, 0.9494, 0.0889], ["O", 0.8139, 0.9003, 0.9745], ["O", 0.0045, 0.0523, 0.3589], ["Si", 0.6944, 0.9651, 0.2786], ["Si", 0.6672, 0.8169, 0.4983], ["Al", 0.9529, 0.7118, 0.0807], ["N", 0.5202, 0.9987, 0.9888], ["O", 0.8158, 0.2777, 0.3171], ["O", 0.7416, 0.6695, 0.8921], ["Si", 0.9984, 0.0829, 0.7997], ["O", 0.1196, 0.2956, 0.5471], ["Al", 0.8613, 0.4982, 0.5914], ["N", 0.3931, 0.8495, 0.8548], ["Si", 0.5172, 0.8993, 0.0936], ["O", 0.0922, 0.5559, 0.3399], ["Al", 0.8041, 0.4277, 0.8094], ["N", 0.2175, 0.4209, 0.107], ["O", 0.9038, 0.5043, 0.895], ["N", 0.505, 0.5185, 0.4668], ["Si", 0.7878, 0.169, 0.8948], ["Al", 0.8767, 0.642, 0.8326], ["O", 0.8048, 0.458, 0.0818], ["Al", 0.7076, 0.3233, 0.6011], ["Al", 0.1969, 0.6711, 0.3467], ["O", 0.5663, 0.5936, 0.6724], ["O", 0.0396, 0.3502, 0.9885], ["O", 0.5518, 0.8695, 0.5459], ["O", 0.8835, 0.2556, 0.1059], ["Si", 0.0652, 0.9988, 0.4679], ["O", 0.3125, 0.6707, 0.4275], ["O", 0.1522, 0.9982, 0.2047], ["Al", 0.0017, 0.8271, 0.8346], ["Si", 0.8242, 0.8061, 0.2762], ["O", 0.0332, 0.5905, 0.0894], ["O", 0.1193, 0.0726, 0.8532], ["O", 0.4021, 0.6251, 0.0777], ["O", 0.5902, 0.9548, 0.1926], ["Al", 0.3099, 0.7368, 0.1461], ["Al", 0.8834, 0.8776, 0.6523], ["O", 0.1478, 0.0788, 0.5359], ["O", 0.1301, 0.8904, 0.4133], ["O", 0.8356, 0.7149, 0.1726], ["O", 0.7039, 0.4645, 0.5473], ["O", 0.9863, 0.4265, 0.1944], ["Si", 0.6912, 0.4895, 0.1473], ["O", 0.2488, 0.2067, 0.6941], ["O", 0.6399, 0.3572, 0.1188], ["Al", 0.5952, 0.9124, 0.6791], ["O", 0.5979, 0.2687, 0.6916], ["Si", 0.1359, 0.1843, 0.6197], ["N", 0.9716, 0.9111, 0.5367], ["O", 0.7028, 0.226, 0.4986], ["Si", 0.0213, 0.8141, 0.447], ["O", 0.8043, 0.5637, 0.7211], ["O", 0.6157, 0.5671, 0.0706], ["O", 0.2235, 0.8331, 0.051], ["Si", 0.6095, 0.5683, 0.5482], ["O", 0.72, 0.1187, 0.7893], ["Si", 0.5101, 0.7815, 0.8688], ["O", 0.0557, 0.219, 0.25], ["N", 0.9195, 0.133, 0.905], ["Al", 0.56, 0.1406, 0.0136], ["N", 0.5153, 0.0341, 0.7495], ["O", 0.9523, 0.7269, 0.9339], ["Si", 0.1739, 0.3195, 0.0196], ["O", 0.8808, 0.5772, 0.4609], ["O", 0.9707, 0.0662, 0.1226], ["N", 0.6218, 0.8214, 0.7972], ["O", 0.7847, 0.3083, 0.9007], ["N", 0.3104, 0.0359, 0.9124], ["O", 0.6729, 0.6817, 0.5075], ["O", 0.7096, 0.1614, 0.0121], ["O", 0.5132, 0.6389, 0.8847], ["Al", 0.3604, 0.5532, 0.4868], ["Al", 0.3402, 0.4939, 0.1531], ["O", 0.6745, 0.5105, 0.276], ["Si", 0.4362, 0.9899, 0.87], ["Al", 0.5522, 0.4584, 0.3396], ["O", 0.4129, 0.8395, 0.1538], ["Al", 0.7113, 0.8115, 0.9269], ["O", 0.1401, 0.8406, 0.8376], ["N", 0.2512, 0.2782, 0.9018], ["Si", 0.7072, 0.2187, 0.3664], ["O", 0.2569, 0.6019, 0.2167], ["O", 0.9375, 0.7816, 0.347], ["O", 0.0805, 0.6957, 0.4767], ["Si", 0.0516, 0.0868, 0.235], ["Al", 0.6474, 0.6022, 0.7925], ["O", 0.6854, 0.0905, 0.3297], ["O", 0.1838, 0.4112, 0.7256], ["Al", 0.7629, 0.3076, 0.0502], ["O", 0.0123, 0.8489, 0.1114], ["O", 0.7418, 0.881, 0.6067]]}, "structure_after_r2scan": {"lattice_angstrom": [[11.811, -0.253, 0.176], [-0.253, 12.141, -0.085], [0.176, -0.085, 11.957]], "sites_fractional": [["O", 0.6439, 0.4474, 0.831], ["O", 0.9044, 0.7661, 0.7453], ["N", 0.5784, 0.788, 0.0185], ["O", 0.1864, 0.7775, 0.2441], ["N", 0.0277, 0.5043, 0.5831], ["O", 0.5344, 0.2174, 0.8828], ["O", 0.2566, 0.4828, 0.5381], ["Si", 0.144, 0.4313, 0.6006], ["N", 0.8075, 0.9205, 0.2039], ["O", 0.8261, 0.3612, 0.6732], ["O", 0.403, 0.3787, 0.7534], ["N", 0.7061, 0.8464, 0.3667], ["N", 0.15, 0.179, 0.0436], ["N", 0.4527, 0.4213, 0.2314], ["Al", 0.2439, 0.8859, 0.9139], ["O", 0.5914, 0.2891, 0.3189], ["Si", 0.535, 0.651, 0.0288], ["Al", 0.9956, 0.1915, 0.0252], ["Si", 0.2177, 0.138, 0.9217], ["Si", 0.0169, 0.5717, 0.4615], ["O", 0.0131, 0.1655, 0.6798], ["Si", 0.2748, 0.3248, 0.7644], ["Si", 0.1433, 0.8692, 0.1582], ["Al", 0.5318, 0.3511, 0.8026], ["Si", 0.5846, 0.1477, 0.7687], ["Si", 0.5247, 0.3091, 0.1986], ["Al", 0.9392, 0.2963, 0.2373], ["O", 0.4865, 0.2032, 0.1294], ["O", 0.9398, 0.9684, 0.7618], ["Al", 0.9643, 0.4633, 0.0336], ["Al", 0.117, 0.504, 0.1911], ["Al", 0.8978, 0.94, 0.0867], ["O", 0.8425, 0.8911, 0.9571], ["O", 0.0023, 0.0466, 0.3487], ["Si", 0.6941, 0.9617, 0.2785], ["Si", 0.6668, 0.8141, 0.5015], ["Al", 0.9549, 0.7018, 0.085], ["N", 0.5158, 0.9966, 0.9927], ["O", 0.8162, 0.2804, 0.3185], ["O", 0.7397, 0.6673, 0.8914], ["Si", 0.9971, 0.0905, 0.7914], ["O", 0.115, 0.3091, 0.544], ["Al", 0.8613, 0.4973, 0.5942], ["N", 0.3895, 0.8434, 0.8629], ["Si", 0.5173, 0.8996, 0.0964], ["O", 0.0954, 0.549, 0.3444], ["Al", 0.8059, 0.425, 0.8097], ["N", 0.2235, 0.4202, 0.1036], ["O", 0.9086, 0.5019, 0.8925], ["N", 0.5074, 0.5255, 0.4686], ["Si", 0.7862, 0.1717, 0.8936], ["Al", 0.8801, 0.6388, 0.835], ["O", 0.8111, 0.4557, 0.0816], ["Al", 0.7032, 0.3231, 0.5994], ["Al", 0.1981, 0.6697, 0.348], ["O", 0.5697, 0.5952, 0.677], ["O", 0.0447, 0.3475, 0.9841], ["O", 0.5475, 0.8555, 0.5535], ["O", 0.8824, 0.2513, 0.1062], ["Si", 0.0629, 0.0025, 0.4594], ["O", 0.3189, 0.6745, 0.4208], ["O", 0.1553, 0.9964, 0.1959], ["Al", 0.9705, 0.8438, 0.8582], ["Si", 0.8195, 0.8011, 0.2749], ["O", 0.0399, 0.588, 0.0909], ["O", 0.1223, 0.0889, 0.8356], ["O", 0.4101, 0.6233, 0.0852], ["O", 0.5873, 0.958, 0.1965], ["Al", 0.3093, 0.7315, 0.1459], ["Al", 0.8836, 0.8798, 0.6538], ["O", 0.1425, 0.0935, 0.5206], ["O", 0.1328, 0.8982, 0.4058], ["O", 0.8322, 0.7044, 0.176], ["O", 0.7006, 0.4634, 0.5514], ["O", 0.9912, 0.4221, 0.1909], ["Si", 0.696, 0.4909, 0.1464], ["O", 0.2473, 0.2179, 0.6791], ["O", 0.6383, 0.3591, 0.1184], ["Al", 0.5952, 0.9093, 0.6819], ["O", 0.594, 0.2632, 0.6932], ["Si", 0.1315, 0.196, 0.6085], ["N", 0.9728, 0.9107, 0.5336], ["O", 0.6951, 0.2255, 0.4974], ["Si", 0.0226, 0.8169, 0.4408], ["O", 0.806, 0.5603, 0.7248], ["O", 0.6231, 0.568, 0.0714], ["O", 0.2256, 0.8236, 0.0538], ["Si", 0.6136, 0.5697, 0.5515], ["O", 0.7183, 0.1229, 0.7875], ["Si", 0.5099, 0.7807, 0.874], ["O", 0.0573, 0.2169, 0.2478], ["N", 0.9181, 0.1364, 0.9012], ["Al", 0.552, 0.1399, 0.0165], ["N", 0.5136, 0.0282, 0.7509], ["O", 0.9524, 0.716, 0.9401], ["Si", 0.1797, 0.3186, 0.0155], ["O", 0.8816, 0.5711, 0.4625], ["O", 0.9714, 0.063, 0.1172], ["N", 0.6237, 0.8283, 0.8027], ["O", 0.7861, 0.3088, 0.902], ["N", 0.3065, 0.0327, 0.9107], ["O", 0.6836, 0.6821, 0.5108], ["O", 0.7041, 0.1628, 0.0116], ["O", 0.5148, 0.6393, 0.8897], ["Al", 0.3642, 0.5651, 0.4882], ["Al", 0.3458, 0.4932, 0.1564], ["O", 0.6794, 0.5116, 0.2762], ["Si", 0.4338, 0.9843, 0.8734], ["Al", 0.5533, 0.462, 0.3419], ["O", 0.4121, 0.8361, 0.1583], ["Al", 0.7184, 0.809, 0.9204], ["O", 0.1119, 0.8667, 0.8668], ["N", 0.2585, 0.2773, 0.8959], ["Si", 0.7043, 0.2168, 0.3649], ["O", 0.2554, 0.5997, 0.2159], ["O", 0.9343, 0.7831, 0.3446], ["O", 0.0814, 0.7009, 0.4678], ["Si", 0.0559, 0.0865, 0.2259], ["Al", 0.6481, 0.5927, 0.7959], ["O", 0.6927, 0.0876, 0.3287], ["O", 0.1804, 0.4128, 0.7306], ["Al", 0.7639, 0.3065, 0.0532], ["O", 0.0124, 0.8417, 0.1173], ["O", 0.7412, 0.8845, 0.606]]}, "run_times": ["r²SCAN and HSE06 on the channel's crystal in our DFT code (8 atoms): 322 s on 16 vCPUs (Intel Xeon).", "melt, quench and vibrations of the glass with PET-MAD, 6 runs (124 atoms): 2,225 to 3,241 s each on 4 vCPUs (AMD EPYC).", "r²SCAN relaxation of the glass in our DFT code, 6 runs (124 atoms): 115 to 308 s each on 16 vCPUs (AMD EPYC, Intel Xeon).", "levels of the glass in our DFT code, once with HSE06 and twice with dielectric-dependent PBE0, 6 runs (124 atoms): 202 to 381 s each on 16 vCPUs (AMD EPYC, Intel Xeon).", "melt and quench of the insulator on the channel with PET-MAD, 10 runs (270 atoms): 601 to 1,486 s each on 16 vCPUs (AMD EPYC, Intel Xeon).", "r²SCAN relaxation of the stack in our DFT code, 10 runs (270 atoms): 194 to 520 s each on 16 vCPUs (AMD EPYC, Intel Xeon)."]}